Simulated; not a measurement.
{"formula": "Pr(SO4)(OH)", "space_group": "P2_1/c", "property": "band gap", "method": {"name": "HSE06, without phonons or spin–orbit coupling", "program": "our DFT code"}, "notes": ["Real 4f levels can lie within the gap, and absorb light below it.", "Coordinates of k are in the reciprocal axes of the conventional cell.", "The remaining notes are on the crystal's structure and ground state.", "Pr is calculated as trivalent, with its 4f electrons held in the core, so their moment and levels are left out. Its PAW file is pslibrary's, regenerated with an added f projector that was set by agreement with VASP.", "Pr's filled 4f level can really lie above the anions' bands, and narrow the gap greatly. Pr₂O₃'s measured optical gap is 3.9 eV (quoted by Boust et al., arXiv:2110.00400), while in our test HSE06 gave 5.3 with Pr's 4f shell frozen."], "structure": {"cell": {"a": 4.52, "b": 12.578, "c": 7.092, "beta": 111.38}, "sites": [["Pr", "4e", 0.1636, 0.0653, 0.3017], ["H", "4e", 0.2096, 0.6542, -0.028], ["S", "4e", 0.4031, 0.1448, 0.8857], ["O", "4e", 0.198, 0.0688, 0.9482], ["O", "4e", 0.2254, 0.2438, 0.816], ["O", "4e", 0.2368, 0.586, 0.0402], ["O", "4e", 0.3055, 0.6653, 0.441], ["O", "4e", 0.4696, 0.0953, 0.7163]], "relaxed_in": "r²SCAN", "starting_structure": "a measured one from the Crystallography Open Database"}, "values": {"band_gap_eV": 7.33, "gap_type": "indirect", "valence_top_at": "zone-boundary point k = (0.5, 0.5, −0.5)", "conduction_bottom_at": "Γ", "least_direct_gap_eV": 7.55, "least_direct_gap_at": "Γ"}, "ground_state": {"method": "r²SCAN", "program": "our DFT code", "energy_above_hull_meV_per_atom": 0, "band_gap_eV": 6.15, "magnetic_order_without_4f_moments": "none"}, "notes_on_the_results": {"on_the_method": {"known_error": "In our tests on 19 crystals other than halides to which it gave over 6 eV, HSE06 missed the measured gap, mostly an edge of absorption, by 0.65 eV on average, and was usually too narrow."}}, "run_times": {"this_property": ["Our DFT code, HSE06 single point with band energies (32 atoms, 12 k-points, bands at 6 k-points): 3.3 min on 16 vCPUs (AMD EPYC)."]}}